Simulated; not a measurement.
{"formula": "GeO2", "space_group": "P3_121", "property": "a dopant's or impurity's charge states, levels and formation energy", "of": {"defect": "C on O's site"}, "series": ["Guests on O's site in GeO2 (P3_121)", "C on O's site in different crystals"], "results": {"r²SCAN": {"method": {"name": "r²SCAN supercell at one k-point, searched from several starting structures in PBEsol, corrected for its size, and set against HSE06's band edges", "program": "VASP 6.6.1 for the supercells and the alignment of the band edges, and our DFT code for the host's permittivities, gap in HSE06 and competing phases, with our own scripts for the search, the relaxations and the size correction", "known_error": "As it's run here, against 16 measured levels of s and p elements on a site (12 in Si or Ge), this method was 0.09 eV off on average, or 7% of the gap (34% at worst), where guessing mid-gap is 31% off. That passed our mark. It gave no value for 2 more. The tests of the method as it's run here weren't blind: the calculation, and our rules for which values count, were refined after results on those cases had been seen, though nothing was fitted to them. Formation energies were checked only for 8 interstitial 3d metals in Si, and were 0.43 eV (16%) from measured ones on average, and mostly too low.", "formation_energies": "They are VASP's, and aren't shifted to our DFT code's, since no repeat in that code gave one. Only one of the host's elements is set by our DFT code's formation energy of the host. VASP's PAW files here are lighter, and on 247 binary compounds such files' formation energies differed from our DFT code's by 2% on average, but by up to 0.6 eV an ion in oxides."}, "values": {"stable_charges": null, "transition_levels": null, "formation_energy_with_fermi_level_at_valence_band_top_eV": null, "formation_energy_with_fermi_level_in_mid_gap_eV": null}}, "HSE06": {"method": {"name": "HSE06 supercell at one k-point, with the atoms relaxed from where r²SCAN left them after a search in PBEsol, and corrected for its size", "program": "Our DFT code, after the semilocal runs in VASP 6.6.1, with our own scripts for the search, the relaxations and the size correction", "known_error": "As it's run here, against 18 measured levels of s and p elements on a site (13 in Si or Ge), this method was 0.08 eV off on average, or 9% of the gap (36% at worst), and mostly too high, where guessing mid-gap is 32% off. That passed our mark. The tests of the method as it's run here weren't blind: the calculation, and our rules for which values count, were refined after results on those cases had been seen, though nothing was fitted to them."}, "values": {"stable_charges": null, "transition_levels": null}}, "DD-RSH-CAM": {"method": {"name": "DD-RSH-CAM supercell at one k-point, with the atoms relaxed from where r²SCAN left them after a search in PBEsol, and corrected for its size", "program": "Our DFT code, after the semilocal runs in VASP 6.6.1, with our own scripts for the search, the relaxations and the size correction", "known_error": "As it's run here, against 16 measured levels of s and p elements on a site (13 in Si or Ge), this method was 0.10 eV off on average, or 10% of the gap (42% at worst), and mostly too high, where guessing mid-gap is 31% off. That passed our mark. It gave no value for 2 more. The tests of the method as it's run here weren't blind: the calculation, and our rules for which values count, were refined after results on those cases had been seen, though nothing was fitted to them."}, "values": {"stable_charges": null, "transition_levels": null}}}, "explaining_quantities": {"about": "These are for the first supercell, and the charges that came out stable, except those whose energy is only an estimate. Each functional relaxes from the last one's structure, and stops once it's predicted to gain under 8 meV more (16 in r²SCAN, after its first step), so distances may be a few hundredths of an Å off its own minimum, or still the last one's. One k-point can split bonds that should be equal, by as much as 6% for a soft centre in a narrow gap, and so a splitting of that size doesn't show a real distortion. A guest's move off its site may be false too. Orbitals are Kohn–Sham ones at the supercell's one k-point, which misses the band edges, and count from that functional's own valence-band top with no correction for the cell's charge, so they aren't transition levels. The nearest atoms needn't all be bonded.", "host_band_edges_on_r²SCAN's_structure_with_the_mean_potentials_aligned": {"r²SCAN": {"valence_band_top_eV": 0.0, "conduction_band_bottom_eV": 4.24}, "HSE06": {"valence_band_top_eV": -0.88, "conduction_band_bottom_eV": 4.61}}, "r²SCAN": {"moments_and_shares": "within VASP's atomic spheres", "nearest_atoms_of_the_replaced_atom_Å": {"Ge": [1.76, 1.77]}, "by_charge": {"+4": {"is_settled": false, "nearest_atoms_Å": {"O": [1.13], "Ge": [2.27]}, "guest_off_its_site_Å": 1.21, "largest_move_of_a_host_atom_Å": 1.84, "the_cell's_moment_μB": 0, "highest_filled_orbital": {"eV": 0.38, "percent_on_the_guest": 0}, "lowest_empty_orbital": {"eV": 4.17, "percent_on_the_guest": 2}}, "+2": {"is_settled": false, "nearest_atoms_Å": {"O": [1.22], "Ge": [2.0]}, "guest_off_its_site_Å": 0.4, "largest_move_of_a_host_atom_Å": 1.64, "the_cell's_moment_μB": 0, "highest_filled_orbital": {"eV": 1.89, "percent_on_the_guest": 7}, "lowest_empty_orbital": {"eV": 4.33, "percent_on_the_guest": 1}}, "0": {"is_settled": false, "nearest_atoms_Å": {"O": [1.21], "Ge": [1.99]}, "guest_off_its_site_Å": 0.36, "largest_move_of_a_host_atom_Å": 2.64, "the_cell's_moment_μB": 0, "highest_filled_orbital": {"eV": 1.75, "percent_on_the_guest": 8}, "lowest_empty_orbital": {"eV": 4.29, "percent_on_the_guest": 34}}, "-1": {"is_settled": false, "nearest_atoms_Å": {"O": [1.3], "Ge": [1.91]}, "guest_off_its_site_Å": 0.27, "largest_move_of_a_host_atom_Å": 2.89, "the_cell's_moment_μB": 1, "moment_on_the_guest_μB": 0.33, "highest_filled_orbital": {"eV": 3.18, "percent_on_the_guest": 37}, "lowest_empty_orbital": {"eV": 4.62, "percent_on_the_guest": 1}}, "-2": {"is_settled": false, "nearest_atoms_Å": {"Ge": [1.85, 1.85, 2.0]}, "guest_off_its_site_Å": 0.6, "largest_move_of_a_host_atom_Å": 0.79, "the_cell's_moment_μB": 0, "highest_filled_orbital": {"eV": 3.07, "percent_on_the_guest": 57}, "lowest_empty_orbital": {"eV": 4.67, "percent_on_the_guest": 1}}}}, "HSE06": {"moments_and_shares": "Hirshfeld's and Voronoi's, in our DFT code", "nearest_atoms_of_the_replaced_atom_Å": {"Ge": [1.74, 1.74]}, "by_charge": {"+4": {"is_settled": false, "nearest_atoms_Å": {"O": [1.11], "Ge": [2.32]}, "guest_off_its_site_Å": 1.09, "largest_move_of_a_host_atom_Å": 2.06, "the_cell's_moment_μB": 0, "highest_filled_orbital": {"eV": 0.44, "percent_on_the_guest": 0}, "lowest_empty_orbital": {"eV": 5.81, "percent_on_the_guest": 1}}, "+2": {"is_settled": false, "nearest_atoms_Å": {"O": [1.19], "Ge": [1.98]}, "guest_off_its_site_Å": 0.4, "largest_move_of_a_host_atom_Å": 1.71, "the_cell's_moment_μB": 0, "highest_filled_orbital": {"eV": 2.32, "percent_on_the_guest": 18}, "lowest_empty_orbital": {"eV": 5.87, "percent_on_the_guest": 1}}, "0": {"is_settled": false, "nearest_atoms_Å": {"O": [1.2], "Ge": [1.98]}, "guest_off_its_site_Å": 0.36, "largest_move_of_a_host_atom_Å": 2.65, "the_cell's_moment_μB": 0, "highest_filled_orbital": {"percent_on_the_guest": 19}, "lowest_empty_orbital": {"eV": 5.84, "percent_on_the_guest": 43}}, "-2": {"is_settled": false, "nearest_atoms_Å": {"Ge": [1.82, 1.82, 1.84]}, "guest_off_its_site_Å": 0.28, "largest_move_of_a_host_atom_Å": 1.32, "the_cell's_moment_μB": 0, "highest_filled_orbital": {"eV": 2.84, "percent_on_the_guest": 66}, "lowest_empty_orbital": {"eV": 6.11, "percent_on_the_guest": 1}}}}, "DD-RSH-CAM": {"moments_and_shares": "Hirshfeld's and Voronoi's, in our DFT code", "nearest_atoms_of_the_replaced_atom_Å": {"Ge": [1.71, 1.72]}, "by_charge": {"+4": {"is_settled": false, "nearest_atoms_Å": {"O": [1.11], "Ge": [2.4]}, "guest_off_its_site_Å": 1.13, "largest_move_of_a_host_atom_Å": 2.07, "the_cell's_moment_μB": 0, "highest_filled_orbital": {"eV": 0.52, "percent_on_the_guest": 0}, "lowest_empty_orbital": {"eV": 8.66, "percent_on_the_guest": 1}}, "+2": {"is_settled": false, "nearest_atoms_Å": {"O": [1.18], "Ge": [1.97]}, "guest_off_its_site_Å": 0.43, "largest_move_of_a_host_atom_Å": 1.74, "the_cell's_moment_μB": 0, "highest_filled_orbital": {"eV": 2.96, "percent_on_the_guest": 22}, "lowest_empty_orbital": {"eV": 8.7, "percent_on_the_guest": 1}}, "0": {"is_settled": false, "nearest_atoms_Å": {"O": [1.19], "Ge": [1.97]}, "guest_off_its_site_Å": 0.36, "largest_move_of_a_host_atom_Å": 2.67, "the_cell's_moment_μB": 0, "highest_filled_orbital": {"eV": 2.74, "percent_on_the_guest": 22}, "lowest_empty_orbital": {"eV": 8.6, "percent_on_the_guest": 42}}, "-2": {"is_settled": false, "nearest_atoms_Å": {"Ge": [1.82, 1.82, 1.84]}, "guest_off_its_site_Å": 0.32, "largest_move_of_a_host_atom_Å": 1.35, "the_cell's_moment_μB": 0, "highest_filled_orbital": {"eV": 3.68, "percent_on_the_guest": 69}, "lowest_empty_orbital": {"eV": 8.93, "percent_on_the_guest": 1}}}}}, "structure": {"host": {"relaxed_in": "r²SCAN", "relaxed_by": "our DFT code", "cell": {"a": 4.988, "c": 5.674}, "sites": [["Ge", "3a", 0.4511, 0, "1/3"], ["O", "6c", 0.093, 0.6968, 0.4232]], "starting_structure": "a measured one from the Crystallography Open Database"}, "defect_in_r²SCAN": {"supercell_vectors_Å": [[-4.988, -8.639, 0.0], [-9.975, 0.0, 0.0], [0.0, 0.0, -11.349]], "the_16_nearest_atoms_from_the_guest_by_charge_Å": {"+4, not settled": [["O", -0.59, 0.48, -0.83], ["Ge", 0.49, -1.02, 1.97], ["O", -0.3, 0.41, 2.59], ["O", 0.17, -2.56, 1.12], ["O", 2.2, -0.66, 1.91], ["O", -0.19, -2.42, -1.77], ["O", 2.9, -0.43, -1.12], ["O", -2.76, -0.23, 1.66], ["O", 2.17, 2.27, 0.81], ["Ge", -0.44, -3.39, -0.29], ["O", -0.23, 1.19, -3.51], ["Ge", -2.0, 0.43, 3.1], ["O", -2.4, 2.77, 0.64], ["Ge", 2.05, 3.15, -0.74], ["O", 0.5, 3.82, -1.22], ["Ge", 3.15, 0.62, -2.52]], "+2, not settled": [["O", -1.06, -0.29, -0.52], ["Ge", 0.61, -1.13, 1.53], ["Ge", 1.13, 1.62, -0.43], ["O", -0.22, -0.39, 2.92], ["O", 2.14, 1.77, 1.04], ["O", 2.72, -1.21, -0.84], ["O", 0.2, -2.85, 1.25], ["O", -0.5, 0.28, -3.11], ["O", 2.2, 1.36, -1.83], ["O", 0.21, 3.08, -0.8], ["O", 2.31, -1.17, 2.01], ["O", -2.57, 2.12, 0.91], ["O", -0.28, -3.01, -1.69], ["O", -2.77, -0.93, 1.91], ["Ge", 2.82, -0.22, -2.31], ["Ge", -0.51, -3.73, -0.08]], "0, not settled": [["O", -1.18, 0.15, -0.21], ["Ge", 1.28, 1.3, -0.79], ["Ge", 0.34, -1.4, 1.4], ["O", 2.17, 1.46, 0.76], ["O", -0.56, -0.69, -2.82], ["O", -0.52, -0.78, 2.83], ["O", -0.36, -2.92, 0.81], ["O", 2.45, 0.64, -1.97], ["O", -0.59, 2.6, 1.81], ["O", 1.98, -1.77, 1.94], ["O", -2.5, -2.05, -1.11], ["Ge", -2.28, -0.91, -2.44], ["O", 2.61, -2.08, -1.03], ["O", -3.09, 1.4, 0.97], ["Ge", -1.38, -3.3, -0.59], ["O", -3.05, 0.62, -2.0]], "-1, not settled": [["O", -1.24, -0.04, -0.4], ["Ge", 1.24, 1.32, -0.62], ["Ge", 0.3, -1.21, 1.47], ["O", -0.41, -0.54, -2.75], ["O", 2.22, 1.52, 0.89], ["O", -0.44, -2.77, 0.99], ["Ge", -2.07, -0.69, -2.11], ["O", -0.5, -0.64, 2.97], ["O", 2.44, 0.79, -1.85], ["O", 1.95, -1.6, 2.04], ["O", 2.65, -1.94, -0.92], ["O", -0.54, 2.81, 1.98], ["Ge", -1.41, -3.17, -0.43], ["O", -2.96, 1.53, 1.08], ["O", -2.6, -2.08, -1.11], ["O", -3.09, 0.78, -1.9]], "-2, not settled": [["Ge", 1.25, 1.33, -0.26], ["Ge", 0.39, -0.93, 1.56], ["Ge", -1.34, -0.31, -1.46], ["O", -0.09, 0.13, -2.71], ["O", -2.19, -1.69, -0.61], ["O", -0.17, -2.64, 1.39], ["O", 0.44, 2.89, -0.65], ["O", -2.41, 1.14, -1.45], ["O", 2.25, 1.72, 1.23], ["O", -0.25, -0.3, 3.14], ["Ge", -1.12, -2.96, -0.07], ["O", 2.53, 1.23, -1.55], ["O", 2.09, -1.14, 2.18], ["O", 2.94, -1.43, -0.71], ["O", -0.03, -3.2, -1.47], ["O", -2.63, 1.95, 1.34]]}}}, "notes": {"on all the methods": ["Charges from +4 to −2 were calculated, in a supercell of 72 atoms whose images lie 10.0 Å apart. There, at one mean-value k-point, away from Γ, VASP relaxed 70 defect structures with PBEsol, and then, with r²SCAN, the best at each charge that the defect held. A relaxation stops, often at its first step in the second functional, once it is predicted to gain under 4 meV more in the first or 8 meV in the second (16 after its first step), and that gain is counted. One that runs out of steps may have up to 50 meV left. The size correction (after Kumagai and Oba) uses a static permittivity of 5.9 to 6.0 by axis.", "Only the nearest neighbours are listed, so longer bonds may be left out.", "Every value leaves out spin–orbit coupling, which in r²SCAN hardly changes the host's gap.", "The host was relaxed with its symmetry kept. On a coarser k-mesh that both codes took, VASP's gap with the supercell's PAW files differs from our DFT code's in HSE06 by −0.032 eV (−0.6%), and in DD-RSH-CAM by −0.039 eV (−0.5%).", "DD-RSH-CAM's share of exact exchange comes from the electronic permittivity in r²SCAN, and wasn't made self-consistent. Fitted to the screening in the random-phase approximation on r²SCAN's bands, its inverse range is 1.37 Å⁻¹.", "The search can miss a lower structure. In the quickest 59 settled defects of a random sample, twelve further random starting structures at each charge that they held lowered the least energy at some Fermi level by over 0.1 eV in 8, in r²SCAN's first supercell, and by up to 1.3 eV (26% of that gap). This record's search had no such random structures.", "To scale any error here, 0.1 eV is 1.8% of this crystal's gap in HSE06. The tests and other runs of ours that the methods' notes cite mostly used earlier builds of the programs."], "on r²SCAN": ["The band edges are HSE06's, by our DFT code, 5.5 eV apart, with the top placed by VASP. Aligned by the mean electrostatic potential, HSE06's valence-band top lies 0.88 eV below r²SCAN's, and its conduction-band bottom 0.37 eV above r²SCAN's, whose gap is 4.24 eV with the supercell's settings. Unless it is said below, a deep level stays put while those edges move, so its depth changes by that edge's shift.", "The defect's levels aren't settled, since at a charge of +4 a rearrangement reached the far half of the cell. Started from the same rearrangement, the perfect supercell gains nothing that matters in PBEsol, so the rearrangement is the defect's own, and reaches too far for this cell.", "The study goes on without counting those runs of the defect, so none of the numbers below is settled.", "At a charge of −2, it has 3 Ge at 1.85 to 2.00 Å, where O had 2 Ge at 1.75 Å, and lies 0.6 Å off the site, and one Ge atom has moved 0.8 Å towards the defect's site. At a charge of −1, with one unpaired electron and 79% of the atoms' spin on one C and one O, it has 1 O at 1.30 Å and 2 Ge at 1.92 Å, where O had 2 Ge at 1.75 Å, and lies 0.3 Å off the site, and one O atom has moved 2.9 Å off its site. At a charge of 0, it has 1 O at 1.21 Å, where O had 2 Ge at 1.75 Å (of which 2 Ge are now 2.00 Å away), and lies 0.4 Å off the site, and one O atom has moved 2.6 Å off its site. At a charge of +2, it has 1 O at 1.22 Å, where O had 2 Ge at 1.75 Å (of which 2 Ge are now 2.01 Å away), and lies 0.4 Å off the site, and one O atom has moved 1.6 Å towards the defect's site. At a charge of +4, it has 1 O at 1.13 Å, where O had 2 Ge at 1.75 Å (of which 2 Ge are now 2.27 to 3.83 Å away), and lies 1.2 Å off the site, and one O atom has moved 1.8 Å towards the defect's site.", "Where the energy is below zero, the defect would form until it had moved the Fermi level.", "At a charge of −1 the defect can capture a hole from the valence-band top, which frees 4.84 eV. Its luminescence isn't settled, since its levels aren't, so these numbers are only for information. The atoms then move, by 5.0 amu^½ Å in mass-weighted distance, and give 1.45 eV to phonons, so the emission peaks at 3.39 eV. Of that relaxation, 0.32 eV is the correction for the cell's size, mostly for the ions' polarisation beyond it. The motion and its forces are only those within the cell. By the forces that set off that motion, the phonons' mean energy is 87 meV, and so the Huang–Rhys factor is 17. That makes the band 0.84 eV wide at half its height in the cold, and 0.87 eV at 300 K. The two states' parabolas cross 2.0 eV up, which is the classical barrier to capture without light. Any error in HSE06's gap passes into these energies.", "At a charge of +4 and +2 at least one starting structure didn't settle, or moved atoms too far out for this cell, and is left out. The search stops at a charge of +4, though the defect may have more electrons to lose. So a level may be missing, and the formation energy too high where the Fermi level is low. Runs beyond it were made, but some didn't settle or moved atoms too far out for this cell.", "These further numbers aren't settled. Another state at a charge of +4 isn't counted, since a rearrangement reached the far half of the cell. If it is counted, then by r²SCAN's own states, at +4, +3, +2, +1, 0, −1 and −2, (+4/+2) lies 2.26 eV above the valence-band top.", "The chemical potentials rest on energies at 0 K in r²SCAN, by our DFT code, of the elements, the host and any competing phases, each relaxed within its symmetry and searched for lower magnetic states in small cells. Those phases were picked from lists of known and predicted crystals by earlier calculations and learned potentials' estimates, so one may have been missed. Unmeasured cells that seem to be only the host with a little of the guest weren't counted."], "on HSE06": ["The defect's levels aren't settled, since at a charge of +4 a rearrangement reached the far half of the cell. Started from the same rearrangement, the perfect supercell gains nothing that matters in PBEsol, so the rearrangement is the defect's own, and reaches too far for this cell. The study goes on without counting those runs of the defect, so none of the numbers below is settled.", "Our DFT code then relaxed the perfect cell and eight of the defect's structures in HSE06, on the same lattice. The perfect cell's atoms moved by up to 0.06 Å, which gained 0.80 eV, and the defect's structures were given the same moves beforehand. The valence-band top and the gap of 5.58 eV are HSE06's by our DFT code for the crystal's own cell, whose atoms were relaxed likewise, but on a k-mesh and with its symmetry kept. That widened the gap by 0.10 eV.", "At each structure's end our DFT code searched for a lower electronic state, with the net spin free. The atoms were held in that search, so it can miss a state that is lower only once they have moved. For the states that count it found none more than 0.03 eV lower.", "It takes more than one electron at once (negative U), and there the charge +1 lies 0.58 eV higher. (0/−2) lies 4.73 eV above the valence-band top and 0.86 eV below the conduction-band bottom. It takes more than one electron at once (negative U), and there the charge −1 lies 0.38 eV higher.", "At a charge of −2, it has 3 Ge at 1.83 Å, where O had 2 Ge at 1.72 Å, and lies 0.3 Å off the site, and one Ge atom has moved 1.3 Å towards the defect's site. At a charge of 0, it has 1 O at 1.20 Å, where O had 2 Ge at 1.72 Å (of which 2 Ge are now 1.99 Å away), and lies 0.4 Å off the site, and one O atom has moved 2.7 Å off its site. At a charge of +2, it has 1 O at 1.19 Å, where O had 2 Ge at 1.72 Å (of which 2 Ge are now 1.99 Å away), and lies 0.4 Å off the site, and one O atom has moved 1.7 Å towards the defect's site. At a charge of +4, it has 1 O at 1.11 Å, where O had 2 Ge at 1.72 Å (of which 2 Ge are now 2.32 to 3.73 Å away), and lies 1.1 Å off the site, and one O atom has moved 2.1 Å towards the defect's site.", "The defect's own relaxation in HSE06 gained 0.41 eV at +4, 0.36 eV at +3, 0.28 eV at +2, 0.07 eV at +1, 0.06 eV at 0, 0.06 eV at −1 and 0.36 eV at −2.", "At a charge of −2 the defect can capture a hole from the valence-band top, which frees 4.35 eV. Its luminescence isn't settled, since its levels aren't, so these numbers are only for information. The atoms then rearrange, by 17.1 amu^½ Å in mass-weighted distance, and give 1.02 eV to phonons, so the emission peaks at 3.33 eV. Of that relaxation, 0.18 eV is the correction for the cell's size, mostly for the ions' polarisation beyond it. The motion and its forces are only those within the cell. An atom moves by 1.5 Å or more, even to the nearest copy of the final structure. By the forces that set off that motion, the phonons' mean energy is 61 meV, and so the Huang–Rhys factor is 17. That makes the band 0.59 eV wide at half its height in the cold, and 0.64 eV at 300 K. The two states' parabolas cross 2.7 eV up, which is the classical barrier to capture without light. Any error in HSE06's gap passes into these energies. This capture is at the level (−1/−2), 4.35 eV above the valence-band top and 1.24 eV below the conduction-band bottom. That isn't among the levels above, since the state at a charge of −1 misses being stable by 0.38 eV where it comes nearest. In that state, with one unpaired electron and 72% of the atoms' spin on one C and one O, it has 1 O at 1.30 Å and 2 Ge at 1.91 Å, where O had 2 Ge at 1.72 Å, and lies 0.3 Å off the site, and one O atom has moved 2.9 Å off its site.", "At a charge of +4 and +2 at least one starting structure didn't settle, or moved atoms too far out for this cell, and is left out. The search stops at a charge of +4, though the defect may have more electrons to lose. So a level may be missing where the Fermi level is low. Runs beyond it were made, but some didn't settle or moved atoms too far out for this cell.", "These further numbers aren't settled. Another state at a charge of +4 isn't counted, since a rearrangement reached the far half of the cell before the hybrid's own relaxation. If it is counted, then by HSE06's own states, at +4, +3, +2, +1, 0, −1 and −2, (+4/+2) lies 2.53 eV above the valence-band top."], "on DD-RSH-CAM": ["The defect's levels aren't settled, since at a charge of +4 a rearrangement reached the far half of the cell. Started from the same rearrangement, the perfect supercell gains nothing that matters in PBEsol, so the rearrangement is the defect's own, and reaches too far for this cell. The study goes on without counting those runs of the defect, so none of the numbers below is settled.", "Our DFT code then relaxed the perfect cell and eight of the defect's structures in DD-RSH-CAM, on the same lattice. The perfect cell's atoms moved by up to 0.12 Å, which gained 3.32 eV, and the defect's structures were given the same moves beforehand. The valence-band top and the gap of 8.38 eV are DD-RSH-CAM's by our DFT code for the crystal's own cell, whose atoms were relaxed likewise, but on a k-mesh and with its symmetry kept. That widened the gap by 0.43 eV. DD-RSH-CAM's share of exact exchange falls from 100% at short range to 34% at long range, which is the inverse of the crystal's electronic permittivity, and is half way between at 0.3 Å.", "At each structure's end our DFT code searched for a lower electronic state, with the net spin free. The atoms were held in that search, so it can miss a state that is lower only once they have moved. For the states that count it found none more than 0.03 eV lower.", "It takes more than one electron at once (negative U), and there the charge −1 lies 0.41 eV higher.", "That puts (+4/+2) 3.36 eV, (+2/0) 2.56 eV, (0/−1) 0.65 eV and (−1/−2) 0.62 eV below HSE06's conduction-band bottom.", "At a charge of −2, it has 3 Ge at 1.83 Å, where O had 2 Ge at 1.70 Å, and lies 0.3 Å off the site, and one Ge atom has moved 1.4 Å towards the defect's site. At a charge of 0, it has 1 O at 1.19 Å, where O had 2 Ge at 1.70 Å (of which 2 Ge are now 1.97 Å away), and lies 0.4 Å off the site, and one O atom has moved 2.7 Å off its site. At a charge of +2, it has 1 O at 1.18 Å, where O had 2 Ge at 1.70 Å (of which 2 Ge are now 1.98 Å away), and lies 0.4 Å off the site, and one O atom has moved 1.7 Å towards the defect's site. At a charge of +4, it has 1 O at 1.11 Å, where O had 2 Ge at 1.70 Å (of which 2 Ge are now 2.40 to 3.73 Å away), and lies 1.1 Å off the site, and one O atom has moved 2.1 Å towards the defect's site.", "The defect's own relaxation in DD-RSH-CAM gained 1.71 eV at +4, 1.24 eV at +3, 1.03 eV at +2, 0.27 eV at +1, 0.20 eV at 0, 0.23 eV at −1 and 0.62 eV at −2.", "At a charge of −2 the defect can capture a hole from the valence-band top, which frees 6.05 eV. Its luminescence isn't settled, since its levels aren't, so these numbers are only for information. The atoms then rearrange, by 17.3 amu^½ Å in mass-weighted distance, and give 0.93 eV to phonons, so the emission peaks at 5.12 eV. Of that relaxation, 0.18 eV is the correction for the cell's size, mostly for the ions' polarisation beyond it. The motion and its forces are only those within the cell. An atom moves by 1.5 Å or more, even to the nearest copy of the final structure. By the forces that set off that motion, the phonons' mean energy is 71 meV, and so the Huang–Rhys factor is 13. That makes the band 0.61 eV wide at half its height in the cold, and 0.65 eV at 300 K. The two states' parabolas cross 7.1 eV up, which is the classical barrier to capture without light. Any error in DD-RSH-CAM's gap passes into these energies. This capture is at the level (−1/−2), 6.05 eV above the valence-band top and 2.33 eV below the conduction-band bottom. That isn't among the levels above, since the state at a charge of −1 misses being stable by 0.41 eV where it comes nearest. In that state, with one unpaired electron and 74% of the atoms' spin on one C and one O, it has 1 O at 1.29 Å and 1 Ge at 1.89 Å, where O had 2 Ge at 1.70 Å (of which 1 Ge is now 1.91 Å away), and lies 0.3 Å off the site, and one O atom has moved 2.9 Å off its site.", "At a charge of +4 and +2 at least one starting structure didn't settle, or moved atoms too far out for this cell, and is left out. The search stops at a charge of +4, though the defect may have more electrons to lose. So a level may be missing where the Fermi level is low. Runs beyond it were made, but some didn't settle or moved atoms too far out for this cell.", "These further numbers aren't settled. Another state at a charge of +4 isn't counted, since a rearrangement reached the far half of the cell before the hybrid's own relaxation. If it is counted, then by DD-RSH-CAM's own states, at +4, +3, +2, +1, 0, −1 and −2, (+4/+2) lies 3.90 eV below the conduction-band bottom."]}, "run_times": ["HSE06 single point, with a search for lower states, in our DFT code, 2 runs (72 atoms): 219 to 386 s each on 8 vCPUs (AMD EPYC).", "HSE06 relaxation, with a search for lower states, in our DFT code, 10 runs (72 atoms): 275 to 1,455 s each on 8 vCPUs (AMD EPYC, Intel Xeon).", "HSE06 band edges of the host in our DFT code (9 atoms): 13 s on 16 vCPUs (AMD EPYC).", "HSE06 relaxation of the host's own cell in our DFT code (9 atoms): 27 s on 8 vCPUs (AMD EPYC).", "HSE06 band edges of the host in our DFT code (9 atoms): 71 s on 8 vCPUs (Intel Xeon).", "DD-RSH-CAM single point, with a search for lower states, in our DFT code, 2 runs (72 atoms): 637 to 2,807 s each on 8 vCPUs (Intel Xeon).", "DD-RSH-CAM relaxation, with a search for lower states, in our DFT code, 10 runs (72 atoms): 417 to 2,951 s each on 8 vCPUs (AMD EPYC, Intel Xeon).", "DD-RSH-CAM band edges of the host in our DFT code (9 atoms): 24 s on 16 vCPUs (AMD EPYC).", "DD-RSH-CAM relaxation of the host's own cell in our DFT code (9 atoms): 123 s on 8 vCPUs (Intel Xeon).", "DD-RSH-CAM band edges of the host in our DFT code (9 atoms): 52 s on 8 vCPUs (Intel Xeon)."]}